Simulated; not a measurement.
{"film": "amorphous In₂O₃", "atoms_in_a_cell": {"In": 72, "O": 108}, "method": "Plane-wave PAW calculations in our DFT code, on periodic amorphous cells of about 72 metal atoms, which a learned potential quenched and r²SCAN relaxed. The other methods are single points there, and the nuclei are at rest. DD-PBE0 has 1/ε∞ of exact exchange, and HISS is a double range-separated hybrid. DD-RSH-CAM has Thomas and Fermi's range here, counting the d shells, which isn't fitted to ε(q) as the published method's is. In the gaps that share is 0.243 and that range 1.27 Å⁻¹, while for ε∞ DD-PBE0's share is 1.11 over r²SCAN's ε∞ of the cell. The structures are from the one k-point (¼, ¼, ¼), and the levels and masses from a 2×2×2 mesh that includes Γ. Permittivities are by perturbation theory, with the field on a shifted 2×2×2 mesh. The middle of the smooth cutoff is at 540 eV, or 510 in the hybrids and 570 in TASK, and the ageing's trials were at 330.", "film's_making": "The film is modelled by 7 cubic, periodic and stoichiometric cells of 180 atoms, with no surface and no hydrogen of their own. A learned potential cooled each from a melt, at 30 K/ps from 1,900 to 700 K, at no pressure. Most compositions were cooled more slowly, but those like this one then tend to crystallise. 5 more of this film's cells were dropped for beginning to crystallise. r²SCAN relaxed the cells to zero pressure, though a cube keeps a shear stress of about 1 GPa, and aged them: it put a vacancy (neutral, and +2) or a proton at each O, or a hydride beside each metal atom, relaxed, undid that and relaxed again, and kept any form that was over 0.04 eV lower with no O–O or metal–metal bond. A wider search can still find lower ones. A sputtered or ALD film isn't made so, and its structure may differ.", "definitions": "The gap is from the highest filled level to the lowest empty one. The former is a localised tail state, so it isn't a Tauc gap. An edge's zero is the electrostatic potential within 0.5 Å of the O nuclei, less the free atom's, as a mean. It depends on the PAW datasets, so only changes between films in one method mean anything. Those aren't band offsets, since the zero moves with O's neighbours, as a core level does. The mass is the mean of three at the conduction band's minimum, with no carriers. The ions' part is harmonic and at fixed strain, and one soft mode can raise it greatly, so a film's is its cells' median. A metal atom is bonded to each O within 2.65 Å for In, 2.4 for Ga and 2.5 for Zn. The number of atoms that a state is spread over is the inverse of the sum of their shares' squares. Bragg strength is the mean of the three largest |⟨exp(ik·r)⟩|², and crystal-like atoms are counted by Steinhardt's q₆, each for the more ordered of the cations and the anions. A cell that passed 0.35 or 25% was dropped.", "known_errors": "In one cell of InGaZnO₄, Γ alone gave gaps within 0.05 eV (1.1%) of this mesh's in r²SCAN, TASK, HSE06, PBE0, DD-RSH-CAM and G₀W₀, and finer meshes raised r²SCAN's ε∞ by 0.4%. G₀W₀'s gap there, at Γ, was 21% wider from HSE06 than from r²SCAN. Before any ageing, eight cells of InGaZnO₄ that were three times as large had mean gaps at Γ 11 ± 4% narrower in r²SCAN and 7 ± 2% in HSE06 than eight of this size (with standard errors). So the gap isn't converged in size, probably since a larger cell holds a deeper tail state. In r²SCAN those cells were 1.3 ± 0.8% denser, and their mean bonds 0.1 to 0.2% longer. For ten cells drawn at random across the films, r²SCAN in VASP (at 600 eV, with its own PAW datasets) gave gaps at Γ 1.2 to 2.7% narrower than our DFT code's, and pressures of 0.8 to 1.1 GPa, which our DFT code's stiffnesses turn into 0.8 to 1.2% more volume. With harder datasets, at 750 eV and Γ alone, one of them had −0.6 GPa.", "lab_check": "Against measured films, r²SCAN's densities of InGaZnO₄, In₂O₃ and Ga₂O₃ were 2.3% off and the peaks of six bond lengths 0.9% (root mean squares), within our bars of 5 and 2%. Ten measured gaps, of eight compositions from In:Ga:Zn 1:0:1 to Ga₂O₃, were compared with the nearest of ours. On average HSE06's were 21% too narrow, which misses our bar of 15%, r²SCAN's 56%, TASK's 25% and those of G₀W₀ on r²SCAN 6%, while HISS's were 8% too wide, DD-PBE0's 9% and DD-RSH-CAM's 34%. A measured gap is an extrapolated onset, which leaves out the tail states that set these. HSE06's changes with composition were off by 18% of the measured changes (0.14 eV), within our bar of 50%. With no bar set, for InGaZnO₄ and Ga₂O₃ the root of DD-PBE0's ε∞ was 3 to 5% under the refractive index at 620 to 980 nm, and that ε∞ with the ions' part was 1 and 10% over the static permittivity. The masses and edges weren't checked.", "cell": 7, "structure_in_r²SCAN": {"cube's_side_Å": 13.5936, "positions_Å": ["In 6.646 1.654 2.603", "In 8.880 0.456 5.278", "In 0.152 2.245 8.734", "In 2.632 7.631 9.924", "In 0.504 12.366 9.893", "In 3.186 10.479 7.931", "In 10.643 11.379 11.204", "In 7.237 2.339 10.284", "In 4.375 12.474 1.833", "In 11.342 1.039 10.518", "In 8.550 13.491 12.757", "In 11.349 13.298 7.490", "In 6.743 10.865 10.664", "In 0.473 11.912 6.232", "In 3.161 2.014 2.403", "In 3.844 2.974 9.267", "In 7.958 4.760 0.968", "In 2.808 6.612 3.789", "In 8.933 9.713 8.579", "In 0.578 7.651 7.699", "In 3.600 13.038 10.414", "In 13.177 6.472 12.916", "In 9.407 10.530 5.525", "In 12.094 10.275 2.915", "In 11.299 3.120 4.819", "In 7.444 3.975 6.196", "In 11.468 5.225 7.730", "In 9.755 2.618 8.214", "In 6.060 4.974 11.873", "In 4.021 3.258 5.460", "In 0.993 9.123 4.960", "In 0.878 1.492 5.258", "In 0.543 5.134 5.293", "In 5.323 1.720 13.004", "In 10.165 2.116 1.989", "In 6.351 6.043 4.076", "In 10.778 8.912 0.196", "In 11.630 12.995 0.358", "In 12.214 10.013 8.667", "In 1.112 4.756 1.618", "In 4.675 4.380 1.239", "In 2.039 13.094 13.180", "In 8.197 5.459 9.304", "In 6.309 0.788 6.950", "In 0.612 4.982 10.363", "In 9.142 12.267 2.263", "In 13.479 10.343 12.825", "In 5.705 9.193 3.434", "In 11.592 8.094 5.973", "In 8.570 13.228 9.195", "In 8.458 7.372 6.127", "In 3.558 11.843 4.880", "In 12.848 2.905 13.120", "In 2.267 2.600 12.218", "In 7.264 10.141 0.517", "In 11.943 13.174 4.224", "In 8.886 8.130 2.941", "In 3.992 10.116 12.358", "In 0.433 0.894 1.610", "In 6.584 12.102 4.009", "In 3.056 0.281 7.324", "In 5.679 7.255 0.725", "In 5.956 7.824 8.898", "In 3.165 5.872 7.202", "In 7.881 7.746 11.700", "In 13.569 7.666 2.287", "In 10.941 5.371 1.569", "In 11.310 7.622 10.608", "In 2.772 7.296 13.015", "In 2.327 9.855 1.524", "In 10.212 4.511 11.476", "In 6.243 10.919 6.992", "O 1.796 9.461 13.071", "O 5.988 10.994 2.158", "O 1.948 3.164 10.138", "O 13.262 3.290 5.393", "O 2.017 13.189 5.580", "O 13.456 0.716 10.198", "O 1.386 6.715 11.435", "O 10.290 6.954 7.195", "O 1.852 7.380 5.919", "O 5.601 4.592 5.371", "O 8.322 11.835 0.440", "O 7.285 7.968 4.354", "O 4.825 13.220 3.787", "O 11.262 12.219 2.418", "O 5.638 0.526 1.121", "O 13.088 4.227 8.763", "O 6.296 3.650 13.565", "O 9.259 1.533 10.049", "O 6.558 6.458 10.446", "O 10.697 13.368 12.088", "O 7.571 11.415 8.685", "O 1.849 8.426 3.131", "O 10.255 9.523 2.122", "O 3.935 3.995 7.548", "O 9.140 6.249 2.117", "O 1.603 6.113 8.697", "O 13.501 9.686 1.465", "O 8.396 10.957 3.743", "O 7.491 8.981 9.962", "O 2.150 10.524 5.991", "O 11.495 2.828 11.588", "O 9.895 8.543 4.835", "O 10.614 12.591 9.359", "O 12.045 1.491 0.953", "O 7.036 1.061 11.999", "O 4.146 6.949 8.608", "O 12.819 10.933 10.748", "O 4.415 5.868 13.179", "O 0.808 1.347 13.048", "O 9.481 6.641 10.839", "O 9.625 0.376 0.968", "O 3.956 0.943 9.095", "O 5.272 3.240 10.808", "O 2.533 0.186 1.600", "O 13.489 0.738 3.544", "O 4.699 7.402 3.819", "O 5.104 9.643 8.215", "O 4.998 2.896 2.877", "O 12.144 5.722 11.266", "O 10.583 9.994 7.261", "O 12.844 6.276 6.458", "O 1.266 2.783 1.869", "O 4.762 11.405 10.787", "O 1.952 12.087 11.381", "O 2.267 12.287 8.673", "O 0.843 4.153 12.376", "O 7.399 6.736 7.824", "O 12.832 0.149 6.086", "O 7.897 0.097 3.357", "O 7.010 8.513 1.787", "O 6.171 9.707 12.422", "O 7.213 12.673 6.026", "O 12.562 7.972 9.030", "O 3.450 11.535 0.198", "O 13.220 9.253 6.686", "O 6.804 0.747 8.933", "O 7.203 6.367 13.148", "O 8.217 2.924 2.096", "O 13.099 11.280 4.463", "O 12.293 8.413 12.333", "O 3.158 11.025 2.983", "O 7.917 9.518 6.716", "O 7.732 3.571 8.223", "O 9.381 0.666 7.333", "O 13.015 11.850 8.044", "O 2.568 2.303 4.371", "O 10.379 3.777 6.522", "O 11.854 7.213 1.097", "O 10.159 4.521 9.241", "O 11.680 1.647 8.441", "O 8.875 9.001 13.019", "O 8.030 4.153 11.057", "O 1.149 6.735 0.693", "O 11.369 10.913 13.184", "O 3.559 0.794 12.077", "O 8.170 5.530 5.105", "O 3.069 5.216 2.250", "O 9.842 4.426 13.593", "O 3.857 8.277 11.411", "O 1.820 9.130 8.745", "O 10.496 1.300 4.091", "O 8.453 12.043 11.149", "O 7.427 1.989 5.561", "O 4.388 12.094 6.962", "O 0.549 5.880 3.361", "O 4.008 8.553 0.735", "O 11.042 3.793 2.914", "O 12.696 8.492 4.061", "O 1.507 1.755 7.301", "O 5.433 10.544 4.995", "O 10.448 9.590 10.051", "O 4.524 1.445 6.354", "O 6.227 5.616 2.043", "O 2.656 5.021 5.320", "O 10.346 12.427 5.522", "O 12.749 4.700 0.675", "O 0.096 12.402 0.310", "O 3.634 2.830 0.235"], "greatest_shear_stress_from_being_held_cubic_GPa": 1.6}, "network_in_r²SCAN": {"percent_of_atoms_by_their_number_of_bonds": {"In": {"4": 8, "5": 44, "6": 47}, "O": {"3": 41, "4": 59}}, "bonds'_quartiles_Å": {"In–O": [2.11, 2.16, 2.212]}, "percent_of_linked_polyhedra_that_share": {"a corner": 66, "an edge": 33, "a face": 1}, "radius_of_a_cell's_widest_void_to_the_nuclei_Å": 2.7, "Bragg_strength": 0.14, "percent_of_crystal-like_atoms": 10, "mean_Bader_charges_e": {"In": 1.93, "O": -1.29}}, "edge_states_in_HSE06": {"highest_filled": {"atoms_that_it_is_spread_over": 7, "percent_on": {"In": 5, "O": 95}}, "lowest_empty": {"atoms_that_it_is_spread_over": 170, "percent_on": {"In": 47, "O": 53}}}, "values": {"gap, in eV": {"r²SCAN": 1.05, "TASK": 1.99, "HSE06": 2.04, "HISS": 3.0, "DD-PBE0": 2.67, "DD-RSH-CAM": 3.41, "G₀W₀ on r²SCAN": 2.23}, "valence edge against a reference at the O atoms, in eV": {"r²SCAN": -10.46, "TASK": -11.02, "HSE06": -11.21, "HISS": -12.28, "DD-PBE0": -11.57, "DD-RSH-CAM": -12.34}, "conduction edge against a reference at the O atoms, in eV": {"r²SCAN": -9.4, "TASK": -9.02, "HSE06": -9.16, "HISS": -9.28, "DD-PBE0": -8.9, "DD-RSH-CAM": -8.93}, "electron's effective mass, in m₀": {"r²SCAN": 0.199, "TASK": 0.249, "HSE06": 0.221}, "optical permittivity ε∞": {"r²SCAN": 4.4, "DD-PBE0": 4.0}, "ions' part of the static permittivity": {"r²SCAN": 9.3}, "density, in g/cm³": {"r²SCAN": 6.61}, "mean In–O bond, in Å": {"r²SCAN": 2.169}, "mean number of bonds of In": {"r²SCAN": 5.39}, "mean number of bonds of O": {"r²SCAN": 3.59}}, "ageing_in_r²SCAN": {"trials": 396, "of_which_lowered_the_cell": 0, "lower_forms_taken": 0, "each_cell's_fall_in_energy_eV": [0.0], "like_trials_afterwards_at_random_sites": 24, "falls_of_over_0.04_eV_in_those": []}, "note_on_the_runs": "A run of the ageing, or of its test, holds dozens to hundreds of relaxations, of which only the longest gives the steps and atoms below. A figure in a warning there is one run's.", "run_times": ["anneals by molecular dynamics, and relaxations with a learned potential, and not DFT, 10 runs (180 atoms): 100 to 1,115 s each on one shared H100.", "r²SCAN relaxation of the atoms and the volume, in our DFT code (180 atoms): 34 s on 16 vCPUs (AMD EPYC).", "r²SCAN relaxations that age the cell, in our DFT code, 2 runs (179 to 181 atoms): 140 to 1,215 s each on one H200.", "permittivities by perturbation theory, in r²SCAN and then DD-PBE0, in our DFT code (180 atoms): 226 s on one H200.", "single points in r²SCAN, TASK, HSE06, HISS, DD-PBE0, DD-RSH-CAM, with the search for lower states, in our DFT code (180 atoms): 228 s on one H200.", "G₀W₀ on r²SCAN, in our DFT code (180 atoms): 49 s on one H200.", "effective masses by perturbation theory, in r²SCAN, TASK and HSE06, in our DFT code (180 atoms): 24 s on one H200.", "r²SCAN relaxations that test the cell's ageing, in our DFT code (179 atoms): 87 s on one H200."]}